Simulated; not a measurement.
{"material": "amorphous Fe₇₈B₁₃Co₉", "nominal_atomic_percent": {"B": 13.0, "Co": 9.0, "Fe": 78.0}, "how_its_cells_were_made": "The learned potential PET-OMat-S 1.0 cooled 4 melts of about 100 atoms (starting temperature 2700 to 3400 K) at 74 to 93 K/ps, with its pressure corrected to DFT's, to 45% of their starting temperature, and then to 300 K in a few ps. VASP, in r²SCAN at one k-point, with collinear spin from a ferromagnetic start, then relaxed each glass's atoms and volume at 0 K. So fast a quench leaves more disorder than a real glass has, and the composition may really crystallise or unmix.", "cell": "Number 2 of 4. One cell's values scatter about the glass's.", "atoms_in_the_cell": {"B": 13, "Co": 9, "Fe": 78}, "structure": {"method": "A learned potential's quench, relaxed in r²SCAN by VASP.", "cubic_cell_side_angstrom": 10.354, "positions_angstrom": {"B": [[9.41, 1.65, 6.85], [1.8, 6.4, 6.87], [5.21, 4.19, 9.65], [4.25, 7.42, 9.67], [8.36, 3.6, 9.05], [7.36, 7.21, 3.25], [7.05, 6.47, 7.89], [5.69, 10.14, 1.64], [4.86, 10.13, 7.36], [3.94, 3.93, 4.38], [2.77, 1.54, 1.81], [3.39, 4.78, 1.44], [9.76, 6.34, 10.17]], "Co": [[9.49, 10.13, 7.72], [3.46, 5.37, 9.96], [3.94, 7.68, 4.11], [3.53, 3.13, 2.64], [0.52, 5.9, 3.12], [6.52, 2.76, 9.99], [0.33, 1.98, 8.39], [6.72, 4.21, 7.98], [10.12, 8.78, 5.66]], "Fe": [[1.38, 10.01, 9.14], [8.03, 9.1, 4.03], [9.19, 2.41, 0.21], [2.35, 1.38, 4.12], [7.62, 5.35, 5.96], [0.15, 0.32, 4.16], [2.94, 2.81, 6.2], [3.45, 6.6, 7.98], [5.47, 0.49, 9.35], [7.8, 5.05, 3.11], [10.08, 6.38, 6.66], [7.95, 4.85, 0.35], [1.26, 6.05, 0.95], [10.32, 4.29, 9.72], [9.04, 6.65, 1.83], [5.2, 1.78, 1.68], [7.27, 2.44, 5.8], [10.35, 8.31, 0.66], [8.17, 7.98, 6.94], [3.61, 9.18, 8.62], [1.07, 0.47, 6.54], [9.22, 3.68, 7.13], [8.6, 0.44, 5.51], [9.8, 4.14, 2.01], [8.79, 2.55, 3.85], [7.9, 7.32, 9.85], [4.78, 1.85, 4.65], [9.76, 4.64, 4.85], [7.83, 8.87, 1.55], [1.38, 1.62, 0.13], [5.48, 4.47, 1.39], [1.44, 10.17, 1.93], [5.72, 8.46, 2.87], [6.82, 0.77, 3.29], [6.45, 7.74, 5.27], [3.82, 2.74, 0.01], [7.7, 9.51, 9.15], [8.94, 6.91, 4.54], [5.41, 6.16, 6.74], [6.11, 3.42, 3.61], [5.77, 6.09, 9.45], [6.58, 6.61, 1.47], [3.04, 5.59, 3.2], [4.18, 6.86, 1.44], [7.54, 2.85, 1.85], [5.52, 9.96, 5.05], [5.64, 8.63, 0.22], [8.77, 5.63, 8.44], [2.22, 7.94, 2.43], [0.69, 2.16, 2.63], [3.33, 5.45, 5.68], [5.79, 8.24, 8.13], [5.38, 1.93, 7.34], [10.3, 8.45, 3.14], [3.38, 0.35, 6.1], [9.97, 8.07, 8.64], [3.98, 8.34, 6.28], [6.87, 10.18, 6.96], [9.63, 0.11, 10.17], [1.62, 8.43, 7.21], [9.18, 0.47, 2.21], [7.95, 1.62, 8.41], [1.19, 4.45, 6.73], [1.15, 6.17, 8.85], [2.36, 8.0, 10.23], [3.12, 1.34, 8.39], [5.53, 5.87, 3.86], [0.35, 2.45, 5.46], [1.43, 6.96, 4.95], [2.1, 9.29, 4.54], [3.48, 0.05, 0.45], [1.69, 3.97, 4.19], [5.36, 3.97, 5.82], [3.98, 10.26, 3.0], [4.19, 4.11, 7.89], [7.28, 0.71, 0.61], [1.68, 3.73, 1.13], [2.06, 3.64, 8.87]]}}, "density": {"method": "The volume that VASP's r²SCAN gave after the learned potential's quench.", "known_error": "Against 31 measured amorphous metals it was 3% high on average, and its root-mean-square error in a change was 9%.", "g_per_cm3": 7.52}}